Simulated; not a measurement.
{"formula": "La2IrAgIn", "space_group": "P2_1/m", "property": "optical response and colour of a metal", "method": {"name": "r²SCAN", "program": "dft", "known_error": "In our tests on 21 metals, its reflectance near 633 nm missed the measured one by 4 percentage points in the median, but by 19 to 28 in copper, TiN and AuAl₂, and in an earlier test by 38 in VN."}, "notes": ["The spectrum is that of independent particles, without local fields or spin–orbit coupling. The free electrons' damping isn't calculated, but taken as 0.1 eV. The transitions between bands are smeared by 0.1 eV, and their lifetimes, which would smooth peaks and dips, are left out.", "A reflectance is a flat surface's at normal incidence, and the colour is that of its mirror reflection in daylight. They and ε are means over polarisations. The film is free-standing and has that mean ε, and the sunlight is AM1.5G. The sphere is far smaller than the wavelength, and a value for a range is a mean over photon energy.", "r²SCAN puts the filled d bands of Ag too high, so any transitions from them begin too low, in a true metal by some tenths of an eV. r²SCAN misplaces the f levels of La, so the transitions from or to them are unreliable.", "The lowest plasmon is taken as the first energy at which ε₁ rises through zero with an ε₂ under 2, or under 5 if that zero is sharp. The strongest peak of energy loss can lie far higher. Over 8 eV ε₁ often grazes zero, so the plasmon can be many eV wide, and another zero could have counted. Its energy hasn't been tested against measurement."], "values": {"unscreened_plasma_energy_of_free_electrons_eV": 2.6, "least_unscreened_plasma_energy_over_polarisations_eV": 2.04, "polarisation_of_plasmon_and_onset": "in the direction in which the crystal conducts best", "lowest_plasmon_eV": 12.2, "interband_onset_eV": null, "reflectance_percent": {"450 nm": 47, "550 nm": 51, "633 nm": 50, "650 nm": 50}, "permittivity_at_633_nm": {"ε1": 0.59, "ε2": 16}, "interband_ε2": {"0.5 eV": 73, "0.75 eV": 50, "1 eV": 38, "1.25 eV": 28, "1.5 eV": 21, "2 eV": 16, "3 eV": 13, "5 eV": 7.6}, "colour_CIELAB": {"L*": 76, "a*": -1, "b*": 3, "C*": 3}, "sunlight_absorbed_by_an_opaque_piece_percent": 44, "daylight_through_a_10_nm_film_percent": 28, "width_of_hyperbolic_range_eV": 0.0, "absorption_of_a_small_sphere_in_water_um2_per_um3": {"400 to 700 nm": 17, "700 to 1350 nm": 5.8}, "mean_interband_ε2_from_800_to_2500_nm": 39}, "structure": {"cell": {"a": 7.811, "b": 4.347, "c": 8.373, "beta": 111.8}, "sites": [["La", "2e", 0.0306, 0.25, 0.2284], ["La", "2e", 0.6519, 0.25, 0.3857], ["Ir", "2e", 0.1087, 0.25, 0.6208], ["Ag", "2e", 0.673, 0.25, 0.8149], ["In", "2e", 0.3442, 0.25, 0.9564]], "relaxed_in": "r²SCAN", "starting_structure": "a calculated one from the Alexandria database"}, "ground_state": {"method": "r²SCAN", "program": "dft", "energy_above_hull_meV_per_atom": 49, "magnetic_order": "none"}, "notes_on_the_results": {"notes": ["The free electrons' plasma energy is 2.60 eV (3.3 along b, 2.3 at 8° from a and 2.0 nearly perpendicular to the ab plane). The plasmon is given for light polarised in the direction in which the crystal conducts best. With the transitions between bands, the lowest plasmon lies at 12.20 eV, where that polarisation's ε₁ rises through zero and ε₂, with the free electrons' part, is 0.74.", "For light polarised in the direction in which the crystal conducts best, the ε₂ of the transitions between bands is already over 1 at 0.3 eV, the lowest energy that is looked at, so no onset is given. A clear window, in which it stays under 1 just above the plasmon, is looked for only where the plasmon lies under 5 eV.", "At 633 nm, by axis, ε is −1.3 + 16i along b, 0.44 + 15i at 21° from c and 2.7 + 17i at 43° from a. Depending on the polarisation, the reflectance runs from 48 to 51%, a contrast of 3 points.", "The absorption of a small sphere of it in water has no strong, clear peak between 0.5 and 5 eV, but rises to 66 μm² per μm³ by 5 eV. The sphere's plasmon needs ε₁ near −3.5 and a small ε₂.", "From 0.3 eV, the lowest energy that is looked at, to 3.29 eV, ε₁ is negative for one polarisation and positive for another. But to count as hyperbolic it has to be larger in size than ε₂ in both, and no such range is 0.05 eV wide. Within that stretch it comes nearest at 2.39 eV, where ε is −2.2 + 15i along b and 2.2 + 15i along a."]}, "run_times": {"this_property": ["r²SCAN single point with independent-particle optics (10 atoms, 240 k-points, 120-point k-mesh for the optics, 203 bands, k·p interpolation between the k-points): 35 s on 16 vCPUs (AMD EPYC)."]}}